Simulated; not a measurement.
{"formula": "LaScRuSi2", "space_group": "I-4m2", "property": "plasma frequency and Fermi velocity", "method": {"name": "r²SCAN", "program": "Our DFT code and BoltzTraP2 26.3.1", "known_error": "In our tests on 28 metals, its plasma frequencies missed the measured ones by 13% in the median and were mostly too high, most of all in the magnets Fe and FeSn, at 1.7 and 2.6 times the measured."}, "notes": ["BoltzTraP2 interpolated the bands from 187 irreducible k-points. The sums over the Fermi surface are at 300 K, without spin–orbit coupling. The plasma frequency is Drude's, unscreened. All electrons are taken to have one mean free path λ, which isn't calculated. Correlations that make electrons heavier are left out."], "structure": {"cell": {"a": 4.142, "c": 11.365}, "sites": [["La", "2a", 0, 0, 0], ["Sc", "2c", 0, 0.5, 0.25], ["Ru", "2d", 0, 0.5, 0.75], ["Si", "4e", 0, 0, 0.3916]], "relaxed_in": "r²SCAN", "starting_structure": "a calculated one from the Alexandria database"}, "values": {"plasma_frequency_eV": 3.28, "rms_fermi_velocity_1e5_m_per_s": 3.99, "resistivity_times_mean_free_path_1e-16_ohm_m2": 19.3, "lowest_plasma_frequency_eV": 2.47, "highest_plasma_frequency_eV": 3.61, "resistivity_times_mean_free_path_along_best_axis_1e-16_ohm_m2": 16.7, "resistivity_times_mean_free_path_along_worst_axis_1e-16_ohm_m2": 27.9}, "ground_state": {"method": "r²SCAN", "program": "our DFT code", "energy_above_hull_meV_per_atom": 113, "magnetic_order": "none"}, "repeats": [{"of": "a sum over the Fermi surface", "report": ["Fermi surface at 300 K, on the structure that our DFT code relaxed, by BoltzTraP2 on VASP's bands in r²SCAN without spin–orbit coupling.", "The plasma frequency is 3.61 eV in the ab plane and 2.48 along c, with a root mean square of 3.28. The root-mean-square velocity is 3.99 × 10⁵ m/s. On its own k-mesh and at 300 K, this sum has 0.50 states per eV and atom at the Fermi level.", "With one mean free path for all electrons, the resistivity times that path is 16.7 × 10⁻¹⁶ Ω m² in the ab plane and 27.9 along c, with a harmonic mean of 19.2.", "Each run chooses its own uniform k-mesh, which here has 2,048 points, so part of any difference from another run may be the mesh's."], "run_times": {"this_calculation": ["BoltzTraP2, band interpolation and Boltzmann transport, 2 runs (5 atoms, 3 bands): 3 s (87 irreducible k-points) and 4 s (187 irreducible k-points) on 4 vCPUs (AMD EPYC)."]}}], "notes_on_the_results": {"notes": ["The plasma frequency is 3.61 eV in the ab plane and 2.47 along c, with a root mean square of 3.28. On their own k-mesh, these sums have 0.50 states per eV and atom at the Fermi level.", "The resistivity times λ is 16.7 × 10⁻¹⁶ Ω m² in the ab plane and 27.9 along c, with a harmonic mean of 19.3."]}, "run_times": {"this_property": ["Our DFT code, r²SCAN single point with band energies, 3 runs (5 atoms, 512 k-points): from 15 s (bands at 187 k-points) to 21 s (bands at 87 k-points) on 4 vCPUs, summing to 55 s.", "BoltzTraP2, band interpolation and Boltzmann transport, 2 runs (5 atoms, 3 bands): 3 s (87 irreducible k-points) and 3 s (187 irreducible k-points) on 4 vCPUs (AMD EPYC).", "Together these used 4.1 vCPU-minutes."]}}